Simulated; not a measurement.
{"formula": "Sr2TiO(PO4)2", "space_group": "Cc", "property": "point defect", "of": {"defect": "Li on Sr's site", "site": ["Sr", "4a", 0, 0.3758, 0.5]}, "method": {"name": "DD-RSH-CAM supercell at one k-point, with the atoms held where r²SCAN left them after a search in PBEsol, and corrected for its size", "program": "VASP 6.6.1, with our DFT code for the band gap and the permittivities, and pydefect 0.10.1 for the correction", "known_error": "Four deep acceptors' levels were 0.4 to 1.2 eV deeper than measured."}, "notes": ["Charges from +1 to −1 were calculated, in a supercell of 84 atoms whose images lie 9.8 Å apart. There, at one mean-value k-point, away from Γ, VASP relaxed eleven defect structures with PBEsol, and then, with r²SCAN, the best at each charge that the defect held. A relaxation stops, often at its first step in the second functional, once it is predicted to gain under 4 meV more in the first or 8 meV in the second, and that gain is counted. One that runs out of steps may have up to 50 meV left. The size correction (after Kumagai and Oba) uses a static permittivity of 12 to 22 by axis. Of two sites it is on the one that is lowest at a charge of −1, by 0.11 eV in PBEsol. Its other charges were started only there, and on another site its levels may differ.", "VASP then ran DD-RSH-CAM on three of the defect's structures and on the perfect cell, with the atoms held. Those are the states that were stable in r²SCAN or might become so, and the hybrid hasn't tested any other charge. The valence-band top is the perfect cell's highest level, moved by r²SCAN's step from its k-point to the true top, and the gap of 6.6 eV is DD-RSH-CAM's by our DFT code. DD-RSH-CAM's share of exact exchange falls from 100% at short range to 29% at long range, which is the inverse of the crystal's electronic permittivity, and is half way between at 0.3 Å. Where a band edge is made of d levels whose shell isn't full, DD-RSH-CAM's gap can be far too wide: by 1 to 3 eV in the monoxides from MnO to NiO (Liu et al., 2020, J. Phys.: Condens. Matter 32, 015502). In our tests it is 0.7 eV too wide in TiO₂, whose shell is empty, and in LiCoO₂, whose cobalt has no moment, it is 6.5 eV where HSE06 gives 4.2.", "Only the nearest neighbours are listed, so longer bonds may be left out.", "The remaining notes are on the crystal's structure and ground state.", "In a wide-gap oxide of Ti, V, Nb, Ta, Mo or W, the gap in r²SCAN is typically 0 to 15% below the measured edge of absorption, by our tests."], "caution": "Some of these results are doubtful; see the notes after them.", "structure": {"cell": {"a": 7.376, "b": 15.866, "c": 6.767, "beta": 120.54}, "sites": [["Sr", "4a", -0.0018, 0.0444, -0.0021], ["Sr", "4a", 0, 0.3758, 0.5], ["Ti", "4a", 0.2342, 0.2474, 0.2357], ["P", "4a", -0.0007, 0.1626, 0.5003], ["P", "4a", -0.0006, 0.4236, 0.0001], ["O", "4a", 0.0017, 0.2075, 0.0037], ["O", "4a", 0.11, 0.1068, 0.7135], ["O", "4a", 0.1219, 0.3643, 0.214], ["O", "4a", 0.1563, 0.2224, 0.4769], ["O", "4a", 0.1628, 0.4769, 0.9858], ["O", "4a", 0.3371, 0.0233, 0.5168], ["O", "4a", 0.3433, 0.2771, 0.0221], ["O", "4a", 0.3774, 0.1349, 0.2853], ["O", "4a", 0.3889, 0.3935, 0.7876]], "relaxed_in": "r²SCAN", "starting_structure": "a calculated one from the Materials Project"}, "values": {"host_band_gap_eV": 6.55, "stable_charges": [0, -1], "further_charges_may_be_stable": true, "transition_levels": [{"charges": "0/-1", "above_valence_band_eV": 2.06, "below_conduction_band_eV": 4.5}]}, "ground_state": {"method": "r²SCAN", "program": "our DFT code", "energy_above_hull_meV_per_atom": 0, "magnetic_order": "none"}, "notes_on_the_results": {"notes": ["As the Fermi level rises through the gap, the defect's charge goes from 0 to −1. (0/−1) lies 2.06 eV above the valence-band top and 4.50 eV below the conduction-band bottom. No positive state was found to be stable in the gap (but no starting structure put a second hole into the first one's distortion).", "Counting from the valence-band top, the study from r²SCAN's energies, in HSE06's gap of 4.5 eV, has (0/−1) at 1.37 eV. That puts (0/−1) 3.16 eV below HSE06's conduction-band bottom. That study's energy at a charge of 0 isn't plain r²SCAN's, whose self-interaction tends to spread a carrier. The trapped hole's energy is taken from its orbital, as calculated in the same structure without that carrier.", "At a charge of −1, it has 4 O at 1.97 to 2.79 Å, where Sr had 8 O at 2.52 to 2.73 Å (of which 4 O are now 2.81 to 3.39 Å away), and lies 0.7 Å off the site. At a charge of 0, with one unpaired electron and 75% of the atoms' spin on one O, it has 5 O at 1.99 to 2.48 Å, where Sr had 8 O at 2.52 to 2.73 Å (of which 3 O are now 2.94 to 3.37 Å away), and lies 0.6 Å off the site.", "At a charge of 0, DD-RSH-CAM leaves a force of 1.9 eV/Å, net of any in the perfect cell, on an atom, so that state might gain up to some tenths of an eV by relaxing. With self-interaction taken out, the study in r²SCAN traps a hole 1.37 eV from the valence-band top, at a charge of 0. Methods can differ by half an eV or more on such a carrier, even on one structure."]}, "run_times": {"this_property": ["Our DFT code, r²SCAN DFPT permittivity and Born charges with their ground state (28 atoms, 36 k-points, further k-points of its own for the field's response): 57 s on 16 vCPUs (Intel Xeon).", "Our DFT code, RPA@r²SCAN dielectric matrix at one q-point with its ground state (28 atoms, 3 k-points, 1,423 empty bands, 150 eV screening cutoff): 37 s on 16 vCPUs (AMD EPYC).", "Our DFT code, DD-RSH-CAM single point (28 atoms, 20 k-points): 2.5 min on 16 vCPUs (Intel Xeon).", "Our DFT code, DD-RSH-CAM's screened stand-in single point with band energies (28 atoms, 20 k-points, bands at 1 k-point): 2.6 min on 16 vCPUs (Intel Xeon).", "Our DFT code, r²SCAN single point (28 atoms, 36 k-points): 34 s on 4 vCPUs (Intel Xeon).", "Our DFT code, r²SCAN single point (28 atoms, 120 k-points): 10 s on 16 vCPUs (AMD EPYC).", "Our DFT code, HSE06 single point with band energies (28 atoms, 20 k-points, bands at 1 k-point): 56 s on 16 vCPUs (AMD EPYC).", "Our DFT code, r²SCAN single point with band energies (28 atoms, 60 k-points, bands at 4 k-points): 17 s on 16 vCPUs (Intel Xeon).", "Our DFT code, r²SCAN DFPT Γ-point phonons, permittivity and Born charges with their ground state (28 atoms, 36 k-points, further k-points of its own for the field's response): 4.5 min on 16 vCPUs (Intel Xeon).", "pydefect, finite-size charge corrections, 24 runs: 2 to 5 s each on 4 vCPUs (AMD EPYC), summing to 75 s.", "Its runs, timed or not, include those on the perfect crystal, and the semilocal search for the defect's structures."]}}